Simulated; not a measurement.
{"formula": "BaTiSe3", "space_group": "Cmc2_1", "property": "optical response and colour of a metal", "method": {"name": "r²SCAN+rVV10", "program": "dft", "known_error": "In our tests on 21 metals, its reflectance near 633 nm missed the measured one by 4 percentage points in the median, but by 19 to 28 in copper, TiN and AuAl₂, and in an earlier test by 38 in VN."}, "notes": ["The spectrum is that of independent particles, without local fields or spin–orbit coupling. The free electrons' damping isn't calculated, but taken as 0.1 eV. The transitions between bands are smeared by 0.1 eV, and their lifetimes, which would smooth peaks and dips, are left out.", "A reflectance is a flat surface's at normal incidence, and the colour is that of its mirror reflection in daylight. They and ε are means over polarisations. The film is free-standing and has that mean ε, and the sunlight is AM1.5G. The sphere is far smaller than the wavelength, and a value for a range is a mean over photon energy. The dip is the lowest clear local minimum from 390 to 750 nm, and its place is only rough."], "caution": "Some of these results are doubtful; see the notes after them.", "values": {"unscreened_plasma_energy_of_free_electrons_eV": null, "polarisation_of_plasmon_and_onset": "none, as they are those of the mean ε", "lowest_plasmon_eV": null, "interband_onset_eV": 0.39, "reflectance_percent": {"450 nm": 30, "550 nm": 32, "633 nm": 36, "650 nm": 36}, "permittivity_at_633_nm": {"ε1": 8.7, "ε2": 9.3}, "dip_in_reflectance": {"wavelength_nm": 500, "reflectance_percent": 29}, "interband_ε2": {"0.5 eV": 4.9, "0.75 eV": 14, "1 eV": 5.0, "1.25 eV": 3.3, "1.5 eV": 4.0, "2 eV": 9.1, "3 eV": 7.9, "5 eV": 6.7}, "colour_CIELAB": {"L*": 64, "a*": 4, "b*": 3, "C*": 5}, "sunlight_absorbed_by_an_opaque_piece_percent": 67, "daylight_through_a_10_nm_film_percent": 46, "width_of_hyperbolic_range_eV": 0.0, "absorption_of_a_small_sphere_in_water_um2_per_um3": {"400 to 700 nm": 12, "700 to 1350 nm": 3.5}, "mean_interband_ε2_from_800_to_2500_nm": 6.8}, "structure": {"cell": {"a": 7.041, "b": 12.197, "c": 6.011}, "sites": [["Ba", "4a", 0, 0.1627, 0], ["Ti", "4a", 0, 0.4764, 0.238], ["Se", "4a", 0, 0.332, 0.5171], ["Se", "8b", 0.2477, 0.0865, 0.4908]], "relaxed_in": "r²SCAN+rVV10", "starting_structure": "a calculated one from the Open Quantum Materials Database"}, "ground_state": {"method": "r²SCAN+rVV10", "program": "dft", "energy_above_hull_meV_per_atom": 0, "magnetic_order": "none"}, "notes_on_the_results": {"notes": ["In this method it is a semimetal, whose few free carriers depend on how the Fermi level is smeared. Their plasma energy comes out about 0.6 eV (0.6 along a, 0.6 along b and 0.7 along c), which is too rough to count as a value, and the plasmon gets none either.", "Up to 8 eV, the mean ε₂ of the transitions between bands has local peaks of 15 at 0.7 eV, 9.3 at 1.9 eV, 9.1 at 3.6 eV and 7.8 at 5.2 eV. It first reaches 1 at 0.39 eV.", "At 633 nm, depending on the polarisation, it reflects 33% along a, 33% along b and 41% along c, a contrast of 8 points.", "The absorption of a small sphere of it in water has no strong, clear peak between 0.5 and 5 eV, but rises to 37 μm² per μm³ by 5 eV. The sphere's plasmon needs ε₁ near −3.5 and a small ε₂.", "From 5.92 eV to 6.64 eV, ε₁ is negative for one polarisation and positive for another, and that is the widest of several such stretches. But to count as hyperbolic it has to be larger in size than ε₂ in both, and no such range is 0.05 eV wide. Within that stretch it comes nearest at 6.33 eV, where ε is −1.1 + 6.3i along a, −0.77 + 6.1i along b and 1.0 + 6.0i along c.", "The remaining notes are on the crystal's structure and ground state.", "The ground state's bands, in r²SCAN+rVV10, touch or overlap only slightly, and that functional can close a real gap."]}, "run_times": {"this_property": ["r²SCAN+rVV10 single point with independent-particle optics (10 atoms, 252 k-points, 162 bands, k·p interpolation between the k-points): 5.7 min on 4 vCPUs (Intel Xeon)."]}}